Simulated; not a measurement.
{"formula": "BaSrPt2Ga4", "space_group": "Amm2", "property": "relaxed structure and formation energy", "method": {"name": "r²SCAN", "program": "our DFT code", "known_error": "On alloys and other crystals with few anions or none in our tests, it missed measured formation enthalpies by 0.05 eV per atom and volumes by 1.5% on average. Its competing phases and elements may have used any of our builds. Put on one zero, their energies agreed within 0.13 meV per atom in nine of ten, but about one magnetic run in fifty ended in another state."}, "notes": ["A learned potential took the relaxation's first steps, and DFT finished it. No distortion of lower symmetry was looked for, except any that an order of spins or orbitals brings, so the crystal may be unstable against one.", "The values with spin–orbit coupling rest on a further run, with no atom moved. All the others leave it out. In our tests on six compounds, our DFT code and VASP differed by 0.01 eV per atom on average in the coupling's effect on the formation energy.", "The hull is built from a list of measured and predicted phases of these elements, in the same method. Most of those were relaxed by a learned potential and then loosely by DFT, which in a few left the potential's cell as it was.", "In our tests the cohesive energies of 22 transition metals missed by 0.4 eV per atom on average, and a compound carries its elements' errors in proportion.", "The states at the Fermi level are averaged over about 0.1 eV.", "A label such as Pt1 counts that element's sites, in the structure's order.", "The formation energy is relative to bcc Ba, fcc Sr (ferromagnetic in r²SCAN, unlike the real metal; the moments lower that metal by about 8 meV per Sr atom), fcc Pt and α-Ga.", "Our list of phases has no other structure of this formula, so none was compared."], "structure": {"cell": {"a": 7.432, "b": 4.206, "c": 11.682}, "sites": [["Ba", "2a", 0, 0, 0], ["Sr", "2b", 0.5, 0, 0.0998], ["Pt", "2a", 0, 0, 0.2715], ["Pt", "2b", 0.5, 0, 0.8287], ["Ga", "4c", 0.1958, 0, 0.7239], ["Ga", "4c", 0.3119, 0, 0.3727]], "relaxed_in": "r²SCAN", "before_relaxation": {"source": "a calculated one from the Open Quantum Materials Database", "space_group": "Amm2", "cell": {"a": 7.428, "b": 4.306, "c": 11.599}, "sites": [["Ba", "2a", 0, 0, 0], ["Sr", "2b", 0.5, 0, 0.1133], ["Pt", "2a", 0, 0, 0.2743], ["Pt", "2b", 0.5, 0, 0.8375], ["Ga", "4c", 0.1958, 0, 0.7225], ["Ga", "4c", 0.3122, 0, 0.3873]]}}, "values": {"formation_energy_eV_per_atom": -0.789, "energy_above_hull_meV_per_atom": 32, "cohesive_energy_eV_per_atom": 4.11, "band_gap_eV": 0.0, "states_at_fermi_level_per_eV_per_atom": 0.46, "unenhanced_sommerfeld_coefficient_mJ_per_K2_per_mol_of_atoms": 1.09, "density_g_per_cm3": 8.13, "volume_Å3_per_atom": 22.83, "magnetic_order": "none", "formation_energy_with_spin_orbit_eV_per_atom": -0.779, "band_gap_with_spin_orbit_eV": 0.0, "states_at_fermi_level_with_spin_orbit_per_eV_per_atom": 0.45, "dimensions_of_bonding": 3, "is_polar": true, "nearest_neighbours_Å": {"Pt–Ga": 2.57, "Ba–Pt": 3.17, "Sr–Pt": 3.17}, "neighbours": {"Ba": "3 Pt (1 at 3.17 and 2 at 3.40 Å), 10 Ga (4 at 3.47, 2 at 3.54 and 4 at 3.66 Å) and 2 Sr at 3.89 Å", "Sr": "3 Pt (1 at 3.17 and 2 at 3.40 Å), 10 Ga (4 at 3.41, 2 at 3.48 and 4 at 3.66 Å) and 2 Ba at 3.89 Å", "Pt1": "6 Ga (2 at 2.60 and 4 at 2.62 Å) and 3 Ba (1 at 3.17 and 2 at 3.40 Å)", "Pt2": "6 Ga (2 at 2.57 and 4 at 2.58 Å) and 3 Sr (1 at 3.17 and 2 at 3.40 Å)", "Ga1": "3 Pt (1 at 2.57 and 2 at 2.62 Å), 3 Ga (2 at 2.86 and 1 at 2.91 Å), 2 Sr at 3.41 Å and 3 Ba (1 at 3.54 and 2 at 3.66 Å)", "Ga2": "3 Pt (2 at 2.58 and 1 at 2.60 Å), 3 Ga (1 at 2.80 and 2 at 2.86 Å), 2 Ba at 3.47 Å and 3 Sr (1 at 3.48 and 2 at 3.66 Å)"}, "lowest_mixture_of_other_formulas": [{"formula": "SrPtGa3", "space_group": "Cmcm", "share_of_atoms": 0.625, "formation_energy_eV_per_atom": -0.761, "structure_is_by_analogy": true}, {"formula": "BaPtGa", "space_group": "P2_13", "share_of_atoms": 0.375, "formation_energy_eV_per_atom": -0.92, "structure_is_from": "OQMD"}], "energy_above_that_mixture_meV_per_atom": 32}, "notes_on_the_results": {"notes": ["No moments survive from a start with parallel spins."]}, "run_times": {"relaxation_and_ground_state": ["The learned potential PET-MAD, first guess at the structure, which DFT may not use (8 atoms): 16 s on 4 vCPUs (AMD EPYC).", "Our DFT code, r²SCAN single point, 4 runs (8 atoms): from 11 s (162 k-points, light settings) to 34 s (540 k-points) on 4 vCPUs (AMD EPYC), summing to 77 s.", "Our DFT code, r²SCAN relaxation, 2 runs (8 atoms): 15 s (240 k-points, 6 steps) and 19 s (540 k-points, 5 steps) on 16 vCPUs (AMD EPYC).", "Our DFT code, r²SCAN single point with band energies (8 atoms, 240 k-points, bands at 204 k-points): 22 s on 16 vCPUs (AMD EPYC).", "Our DFT code, r²SCAN single point with density of states (8 atoms, 108 k-points, 864-point k-mesh for the density of states): 45 s on 4 vCPUs (AMD EPYC).", "Our DFT code, r²SCAN+SOC single point with density of states (8 atoms, 108 k-points, 864-point k-mesh for the density of states): 38 s on 16 vCPUs (AMD EPYC).", "Together these used 34 vCPU-minutes."]}}